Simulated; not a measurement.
{"material": "amorphous Si₅₁B₂₇Na₂₂ oxide", "nominal_atomic_percent": {"B": 10.65, "Na": 8.68, "O": 60.55, "Si": 20.12}, "how_its_cells_were_made": "The learned potential PET-MAD-S 1.6 cooled 6 melts of about 100 atoms (starting temperature 3900 to 4500 K) at 110 to 120 K/ps, with its pressure corrected to DFT's, to 45% of their starting temperature, and then to 300 K in a few ps. VASP, in r²SCAN+rVV10 without spin, then relaxed each glass's atoms and volume at 0 K. Springs kept the hot anions from pairing. So fast a quench leaves more disorder than a real glass has, and the composition may really crystallise or unmix.", "cell": "Number 3 of 6. One cell's values scatter about the glass's.", "atoms_in_the_cell": {"B": 11, "Na": 9, "O": 61, "Si": 20}, "structure": {"method": "A learned potential's quench, last relaxed in r²SCAN+rVV10 by our DFT code.", "cubic_cell_side_angstrom": 11.196, "positions_angstrom": {"B": [[7.27, 6.05, 1.76], [6.22, 2.52, 3.66], [8.84, 6.94, 3.53], [6.49, 1.88, 10.93], [8.8, 6.94, 8.15], [10.99, 7.83, 2.74], [7.42, 3.52, 1.57], [1.28, 9.75, 3.39], [5.23, 6.49, 4.19], [6.15, 6.69, 8.15], [8.92, 9.46, 8.37]], "Na": [[2.48, 2.53, 7.46], [8.87, 1.45, 2.88], [7.46, 4.78, 4.92], [4.7, 4.06, 1.45], [2.61, 2.23, 2.64], [6.93, 8.11, 5.53], [1.3, 1.34, 11.18], [9.82, 9.15, 5.21], [4.71, 10.9, 9.08]], "O": [[8.92, 7.15, 4.82], [6.63, 1.09, 3.28], [2.98, 1.3, 9.28], [0.09, 9.07, 3.31], [2.93, 10.43, 0.12], [8.8, 3.15, 1.27], [3.21, 3.88, 5.06], [3.9, 1.38, 5.63], [0.85, 10.94, 7.02], [5.47, 5.54, 8.25], [3.17, 2.56, 0.49], [2.0, 4.66, 2.92], [9.39, 8.16, 8.38], [0.68, 6.1, 6.84], [7.48, 6.79, 7.86], [4.35, 5.73, 3.37], [3.34, 6.61, 9.76], [10.88, 4.69, 1.65], [3.1, 7.18, 7.22], [1.91, 5.63, 0.53], [4.44, 8.65, 1.38], [0.92, 10.33, 9.66], [5.39, 7.83, 8.38], [6.7, 7.24, 1.28], [6.56, 9.77, 2.41], [9.2, 2.98, 8.63], [9.69, 7.52, 2.56], [3.3, 10.16, 6.36], [7.63, 1.55, 10.19], [10.86, 3.16, 10.73], [7.15, 3.39, 2.99], [6.28, 2.75, 5.13], [1.63, 8.17, 10.97], [0.34, 3.99, 8.31], [4.38, 0.0, 2.16], [5.58, 7.73, 3.63], [2.22, 9.64, 2.44], [7.9, 6.07, 2.97], [4.59, 3.39, 6.92], [3.21, 9.1, 9.05], [9.86, 10.46, 8.39], [4.76, 2.72, 3.51], [7.06, 4.9, 1.09], [2.32, 6.42, 4.85], [1.45, 10.58, 4.48], [4.28, 3.62, 9.52], [0.69, 6.32, 9.47], [11.12, 1.98, 1.87], [5.12, 10.46, 4.5], [5.67, 6.13, 5.36], [7.96, 10.25, 5.71], [7.83, 1.12, 7.51], [1.2, 8.53, 6.05], [5.65, 10.99, 7.0], [6.48, 2.65, 0.82], [0.11, 1.44, 8.83], [7.61, 9.8, 8.26], [6.71, 3.31, 8.49], [9.62, 5.84, 8.17], [0.81, 6.98, 2.45], [5.3, 1.38, 10.43]], "Si": [[5.86, 8.31, 2.15], [5.25, 3.93, 8.26], [3.52, 9.97, 1.56], [3.83, 2.21, 10.29], [0.02, 5.58, 8.21], [3.02, 5.15, 4.11], [10.68, 2.89, 9.17], [10.39, 3.19, 1.14], [7.31, 10.86, 7.0], [5.73, 11.0, 3.1], [1.89, 6.64, 10.49], [1.74, 10.06, 6.0], [4.61, 2.89, 5.27], [7.81, 2.18, 8.71], [2.16, 9.51, 10.23], [3.8, 7.63, 8.59], [1.05, 5.47, 1.89], [1.84, 7.03, 6.24], [4.52, 11.11, 5.84], [0.14, 11.08, 8.46]]}}, "density": {"method": "The volume that VASP's r²SCAN+rVV10 gave after the learned potential's quench.", "known_error": "It was 4% from the measured density (root mean square) in 45 oxide glasses and dense films.", "g_per_cm3": 2.2}, "thermal_conductivity": {"method": "Calculated by the harmonic theory of Allen and Feldman, in r²SCAN+rVV10 without spin, by our plane-wave PAW DFT code. That relaxed the cell's atoms again at its volume, to 0.003 eV/Å, and found its force constants by perturbation theory, at 500 eV and Γ. They were interpolated to 4×4×4 wavevectors, with the long-ranged forces of the Born charges. A mode's diffusivity sums its couplings to the others by the heat flux, and we gave that sum's delta function a Gaussian's standard deviation of 1.5 meV, which is four spacings of the lower half of the modes. The modes have Bose–Einstein statistics, and the structure is frozen at every temperature. Anharmonicity, the long free paths of sound waves, any electrons' heat and a film's interfaces are left out.", "known_error": "It usually reads low, and it failed its check on films. For about 55 bulk oxide glasses at room temperature, it gave a median 0.8 of the measured value, and 0.65 to 1.1 for eight in ten. About a quarter of those were measured as diffusivities, which we multiplied by our own heat capacities. For 19 oxide and nitride films the median was 0.8 too, but that range was 0.5 to 1.6, and it predicted the changes between one laboratory's films no better than assuming none. In–Zn and In–Ga–Zn oxides read 0.45 to 0.75, and no oxide of Hf or Zr could be checked. Other temperatures are nearly unchecked, and the cold values can be much lower still, as Si₃N₄'s was at 100 K.", "cautions": ["Some of these results are doubtful; see the notes after them."], "at_300_k_w_per_m_k": 0.794, "along_x_y_and_z_at_300_k_w_per_m_k": [0.783, 0.868, 0.73], "by_temperature_w_per_m_k": {"100 K": 0.427, "150 K": 0.568, "200 K": 0.667, "250 K": 0.739, "300 K": 0.794, "400 K": 0.871, "500 K": 0.921, "600 K": 0.954}, "notes_on_the_results": {"cautions": ["In this cell, some interpolated modes away from Γ are imaginary, and are left out."]}}, "dielectric_response": {"method": "Perturbation theory in r²SCAN+rVV10 by our DFT code, on a shifted 2×2×2 mesh, with the ions' part from the harmonic modes at Γ. One soft mode can dominate that part in a cell.", "known_error": "These weren't themselves checked against measurements. In 356 oxide cells both constants were a median 2% above those of a method in VASP, whose static constant erred by about 25% against measured oxides. That one was 1.6 to 1.8 times too high for five of nine films with much La or Zr, and only 0.4 to 0.6 of the four highest measured constants, those of Nb₂O₅, SrTa₂O₆, LaLuO₃ and a bismuth borate.", "electronic_dielectric_constant": 2.17, "static_dielectric_constant": 4.71, "mean_born_charges_e": {"B": 2.23, "Na": 1.06, "O": -1.6, "Si": 3.17}}, "run_times": ["r²SCAN+rVV10 relaxation, perturbation theory with a field and Allen–Feldman sums in our DFT code (101 atoms): 524 s on 16 vCPUs (AMD EPYC)."]}